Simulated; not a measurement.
{"formula": "BaSrZnS3", "space_group": "Pnma", "property": "relaxed structure and formation energy", "method": {"name": "r²SCAN+rVV10", "program": "dft", "known_error": "On compounds with a large volume per atom in our tests, it missed measured formation enthalpies by 0.06 eV per atom and volumes by 1.7% on average. Its competing phases and elements may have used any of our builds. Put on one zero, their energies agreed within 0.13 meV per atom in nine of ten, but about one magnetic run in fifty ended in another state."}, "notes": ["A learned potential took the relaxation's first steps, and DFT finished it. No distortion of lower symmetry was looked for, except any that an order of spins or orbitals brings, so the crystal may be unstable against one.", "The hull is built from a list of measured and predicted phases of these elements, in the same method. Most of those were relaxed by a learned potential and then loosely by DFT, which in a few left the potential's cell as it was.", "A label such as S1 counts that element's sites, in the structure's order.", "Our list of phases has no other structure of this formula, so none was compared.", "The gap in r²SCAN+rVV10 is typically 20 to 30% too narrow, by our tests."], "structure": {"cell": {"a": 8.599, "b": 4.082, "c": 16.962}, "sites": [["Ba", "4c", 0.2411, 0.25, 0.0429], ["Sr", "4c", 0.078, 0.25, 0.7822], ["Zn", "4c", 0.1342, 0.25, 0.3636], ["S", "4c", 0.1827, 0.25, 0.2285], ["S", "4c", 0.3788, 0.25, 0.4207], ["S", "4c", 0.4981, 0.25, 0.897]], "relaxed_in": "r²SCAN+rVV10", "before_relaxation": {"source": "a calculated one from the Open Quantum Materials Database", "space_group": "Pnma", "cell": {"a": 8.665, "b": 4.129, "c": 17.107}, "sites": [["Ba", "4c", 0.2405, 0.25, 0.0421], ["Sr", "4c", 0.0795, 0.25, 0.7813], ["Zn", "4c", 0.1335, 0.25, 0.3634], ["S", "4c", 0.1808, 0.25, 0.2284], ["S", "4c", 0.3781, 0.25, 0.4207], ["S", "4c", 0.4995, 0.25, 0.8967]]}}, "values": {"formation_energy_eV_per_atom": -1.975, "energy_above_hull_meV_per_atom": 8, "cohesive_energy_eV_per_atom": 4.49, "band_gap_eV": 2.53, "gap_is_direct": true, "least_direct_gap_eV": 2.53, "density_g_per_cm3": 4.31, "volume_Å3_per_atom": 24.81, "magnetic_order": "none", "dimensions_of_bonding": 3, "is_polar": false, "nearest_neighbours_Å": {"Zn–S": 2.32, "Sr–S": 3.04, "Ba–S": 3.09}, "neighbours": {"Ba": "7 S at 3.09 to 3.32 Å", "Sr": "7 S (4 at 3.04, 1 at 3.12 and 2 at 3.13 Å)", "Zn": "4 S (1 at 2.32, 1 at 2.33 and 2 at 2.40 Å) [ZnS₄ tetrahedron, angles 104 to 116°]", "S1": "1 Zn at 2.33 Å, 4 Sr at 3.04 Å and 1 Ba at 3.19 Å", "S2": "1 Zn at 2.32 Å, 3 Ba (2 at 3.09 and 1 at 3.18 Å) and 2 Sr at 3.13 Å", "S3": "2 Zn at 2.40 Å (116° apart), 1 Sr at 3.12 Å and 3 Ba (2 at 3.20 and 1 at 3.32 Å)"}, "shortest_distances_of_other_pairs_Å": {"Sr–Zn": 3.49, "Ba–Zn": 3.73}, "lowest_mixture_of_other_formulas": [{"formula": "Ba2ZnS3", "space_group": "Pnma", "share_of_atoms": 0.5, "formation_energy_eV_per_atom": -1.981, "structure_is_from": "the Materials Project"}, {"formula": "SrS", "space_group": "Fm-3m", "share_of_atoms": 0.333, "formation_energy_eV_per_atom": -2.489, "structure_is_from": "the Materials Project"}, {"formula": "ZnS", "space_group": "F-43m", "share_of_atoms": 0.167, "formation_energy_eV_per_atom": -0.973, "structure_is_from": "the Materials Project"}], "energy_above_that_mixture_meV_per_atom": 8}, "notes_on_the_results": {"notes": ["Through its 7 S, Ba shares edges with 6 Ba, 5 Sr and 3 Zn, and corners with 3 Sr and 4 Zn. Through its 7 S, Sr shares faces with 2 Sr, edges with 5 Ba, 2 Sr and 4 Zn, and corners with 3 Ba and 4 Sr. Through its 4 S, Zn shares edges with 3 Ba and 4 Sr, and corners with 4 Ba and 2 Zn (Zn–S–Zn 116°).", "The formation energy is relative to bcc Ba, fcc Sr (ferromagnetic in r²SCAN+rVV10, unlike the real metal; the moments lower that metal by about 8 meV per Sr atom), hcp Zn and orthorhombic S₈.", "No moments survive from a start with parallel spins.", "The band gap is direct, at Γ."]}, "run_times": {"relaxation_and_ground_state": ["The learned potential PET-MAD, first guess at the structure, which DFT may not use (24 atoms): 9 s on 4 vCPUs (Intel Xeon).", "r²SCAN+rVV10 single point (24 atoms, 16 k-points, spin-polarised): 28 s on 4 vCPUs (AMD EPYC).", "r²SCAN+rVV10 single point (24 atoms, 80 k-points): 12 s on 16 vCPUs (AMD EPYC).", "r²SCAN+rVV10 relaxation (24 atoms, 16 k-points, 5 steps): 16 s on 16 vCPUs (AMD EPYC).", "r²SCAN+rVV10 single point with band energies (24 atoms, 16 k-points, bands at 42 k-points): 21 s on 16 vCPUs (AMD EPYC).", "r²SCAN+rVV10 single point with band energies (24 atoms, 16 k-points, bands at 5 k-points): 16 s on 4 vCPUs (AMD EPYC).", "Together these used 17 vCPU-minutes."]}}